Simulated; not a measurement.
{"formula": "Nb3Br8", "space_group": "R-3m", "property": "relaxed structure and ground state", "method": {"name": "AM05", "program": "VASP 6.6.1", "in_general": "The crystal is relaxed with density functional theory in VASP, a plane-wave PAW code, using AM05, a GGA functional, with spin. DFT starts from a learned potential's guess (PET-MAD or PET-OMat) where that lies near the starting structure, and from the starting structure too where the guess goes far. A few collinear magnetic orders are tried wherever a moment survives, and the relaxation keeps the starting symmetry unless such an order lowers it. All this is at 0 K, for perfectly ordered crystals, without zero-point energy, spin–orbit coupling, a Hubbard U or long-range dispersion forces. VASP gives the energies, forces and stresses, and our own optimiser moves the atoms and the cell, with the stress corrected for the finite cutoff."}, "caution": "Some of these results are doubtful; see the notes after them.", "values": {"volume_Å3_per_atom": 31.87, "density_g_per_cm3": 4.35, "formation_energy_eV_per_atom": -0.933, "band_gap_eV": 0.11, "least_direct_gap_eV": 0.16, "magnetic_order": "none"}, "structure": {"cell": {"a": 7.059, "c": 48.74}, "sites": [["Nb", "18h", 0.1353, 0.8647, 0.4286], ["Br", "6c", 0, 0, 0.2098], ["Br", "6c", 0, 0, 0.3887], ["Br", "18h", 0.1649, 0.8351, 0.9339], ["Br", "18h", 0.1646, 0.8354, 0.5357]], "relaxed_in": "AM05", "starting_structure": "a measured one from the Crystallography Open Database", "before_relaxation": {"space_group": "R-3m", "cell": {"a": 7.08, "c": 38.975}, "sites": [["Nb", "18h", 0.1357, 0.8643, 0.4159], ["Br", "6c", 0, 0, 0.2152], ["Br", "6c", 0, 0, 0.3648], ["Br", "18h", 0.163, 0.837, 0.9545], ["Br", "18h", 0.1663, 0.8337, 0.5398]]}}, "measured": ["The calculation began from the structure of COD 1539108 (Journal of the Less-Common Metals 11, 31, 1966)."], "notes_on_the_results": {"notes": ["Relaxed Nb₃Br₈: space group R-3m, 22 atoms in the primitive cell, 31.87 Å³ per atom, 4.35 g/cm³", "Neighbours: Nb has 6 Br (3 at 2.55, 2 at 2.67 and 1 at 2.79 Å) and 2 Nb at 2.86 Å [NbBr₆ octahedron, angles 79 to 111°]. Br1 has 3 Nb at 2.79 Å. Br2 has 3 Nb at 2.55 Å. Br3 has 2 Nb at 2.67 Å (103° apart). Br4 has 2 Nb at 2.55 Å (68° apart).", "The strongest bonds, judged by their lengths, form layers, and the shortest contact between those is Br–Br at 4.02 Å.", "DFT ends in this structure from a learned potential's guess, which lay near the starting structure.", "Formation energy: −0.933 eV per atom, from bcc Nb (space group Im-3m) and solid Br₂ (space group Cmce).", "Magnetism: no moments. No lower state came from starting with parallel or opposed spins.", "Band gap (AM05): 0.11 eV, indirect, from the zone-boundary point k = (0, 0, 1.5) to the zone-boundary point k = (0, 0.5, 1). The least direct gap is 0.16 eV, at the zone-boundary point k = (0, 0, 1.5). Here k is in the reciprocal axes of the conventional cell."], "on_the_method": {"caveats": ["Its layers, chains or molecules are all but unbound in this functional, so its volume probably depends on where the relaxation stopped."]}}, "run_times": {"this_calculation": ["VASP, AM05 single point, 4 runs (22 atoms): from 3.8 min (128 k-points) to 27 min (16 k-points, spin-polarised, light settings) on 32 vCPUs (AMD EPYC), summing to 41 min.", "The learned potential PET-OMat, finite-difference Hessian to precondition DFT's relaxation, 3 runs (22 atoms): 7 to 9 s each on 4 vCPUs (AMD EPYC), summing to 24 s.", "VASP, AM05 relaxation, 3 runs (22 atoms): from 13 min (49 k-points, 3 steps) to 69 min (25 k-points, 13 steps) on 32 vCPUs (AMD EPYC), summing to 2.2 h.", "VASP, AM05 single point with band energies (22 atoms, 49 k-points, bands at 37 k-points): 12 min on 32 vCPUs (AMD EPYC).", "Together these used 97 vCPU-hours."]}}